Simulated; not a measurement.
{"formula": "GdHBrCl", "space_group": "P-6m2", "property": "effective masses", "method": {"name": "r²SCAN+rVV10 without spin–orbit coupling or phonons, as the bare bands' conductivity masses, averaged over each edge's carriers at 300 K", "program": "The DFT code and BoltzTraP2 26.3.1"}, "notes": ["A carrier's mass is the harmonic mean over directions.", "The distance to the next band is the least at one k-point, among the states within 0.1 eV of the edge.", "The masses are averaged over magnetic domains.", "Spin–orbit coupling on its heavy atoms can change the masses markedly.", "The moments are held in their order, which a real crystal may have lost at 300 K. Another order, even of nearly the same energy, can halve or double a heavy mass.", "Values are capped at 50 mₑ. A heavier mass is only rough, and the interpolation's noise can make it far too light.", "The remaining notes are on the crystal's structure and ground state.", "The gap of a halide in r²SCAN+rVV10 is typically 25 to 35% too narrow, by our tests.", "r²SCAN+rVV10 can choose the wrong magnetic order, or give one to a crystal that really has none."], "caution": "Some of these results are doubtful; see the notes after them.", "structure": {"cell": {"a": 3.823, "c": 13.455}, "sites": [["Gd", "1a", 0, 0, 0], ["Gd", "1b", 0, 0, 0.5], ["H", "1c", "1/3", "2/3", 0], ["H", "1f", "2/3", "1/3", 0.5], ["Br", "2h", "1/3", "2/3", 0.3564], ["Cl", "2i", "2/3", "1/3", 0.1297]], "relaxed_in": "r²SCAN+rVV10", "starting_structure": "a calculated one from the Open Quantum Materials Database"}, "values": {"electron_mass_mₑ": "over 50", "electron_masses_by_direction_mₑ": {"in the ab plane": 47, "along c": "over 50"}, "electron_density_of_states_mass_mₑ": 18, "effective_density_of_conduction_states_at_300_K_per_cm3": 2e+21, "distance_to_the_next_conduction_band_of_its_spin_eV": 0.0, "hole_mass_mₑ": 3.0, "hole_masses_by_direction_mₑ": {"in the ab plane": 2.3, "along c": 8.7}, "hole_density_of_states_mass_mₑ": 5.1, "effective_density_of_valence_states_at_300_K_per_cm3": 2.9e+20, "distance_to_the_next_valence_band_of_its_spin_eV": 0.35}, "ground_state": {"method": "r²SCAN+rVV10", "program": "dft", "energy_above_hull_meV_per_atom": 1, "magnetic_order": "antiferromagnetic"}, "notes_on_the_results": {"notes": ["Electrons: 47.0 mₑ in the ab plane and over 65000 along c, with a harmonic mean of 70. Their density-of-states mass, with all bands and valleys, is 18.4 mₑ. At the edge's own wavevector, the next band of its spin lies 0.11 eV higher. Among the states within 0.1 eV of the edge, that vertical distance falls to zero.", "HSE06 puts a band edge in another valley, so the masses may differ from these.", "The conduction bottom is probably gadolinium's empty 4f level, as it chiefly was in 161 of the 162 similar crystals with such heavy electrons whose edges we analysed. The electrons' masses then depend strongly on where that level falls, and in one repeat a second code's was nearly three times as heavy.", "The magnetic cell is twice as large as the crystal's primitive cell. That folds the bands, so the next band can be the same one, brought from another wavevector."], "on_the_method": {"known_error": "We have no test on magnets or on bands as narrow as its electrons' and holes', whose masses depend strongly on the functional, and whose real carriers often hop as small polarons."}}, "run_times": {"this_property": ["r²SCAN+rVV10 single point with band energies, 6 runs (16 atoms, 216 k-points, spin-polarised): from 8 s (bands at 1 k-point) to 92 s (bands at 320 k-points) on 16 vCPUs, summing to 6.2 min.", "BoltzTraP2, band interpolation and Boltzmann transport (16 atoms, 32 bands, 389 irreducible k-points): 7 s on 4 vCPUs (AMD EPYC).", "Together these used 99 vCPU-minutes."]}}